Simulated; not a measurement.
{"formula": "NdPt3", "space_group": "Pm-3m", "property": "Bader charges", "method": {"name": "r²SCAN, with Bader's analysis of the density", "program": "our DFT code", "known_error": "In our tests on ten compounds of lanthanides with 4f in the core, our DFT code's charge on the lanthanide was 0.03 to 0.08 e higher than VASP's, and no other element's differed by more."}, "notes": ["A Bader charge is not an oxidation state: in a salt it's usually smaller, and in an alloy it also counts how the atoms share the space.", "Our own script averages the atoms' charges, and gives any maximum of the density on a bond between two like atoms of a non-metal or metalloid to those atoms.", "Electrons between the atoms, as in an electride, count as an atom's unless the density has a maximum there.", "The values leave out spin–orbit coupling.", "The remaining notes are on the crystal's structure and ground state.", "A real form can lie above another if it is made at high pressure or temperature. DFT can also misrank two forms, as r²SCAN puts rutile above anatase, and hcp Co above bcc.", "Nd is calculated as trivalent, with its 4f electrons held in the core, so their moment and levels are left out. Its PAW file is pslibrary's, regenerated with an added f projector that was set by agreement with VASP.", "The ground state's values with spin–orbit coupling are our DFT code's without it, plus the changes that VASP finds in r²SCAN, since our DFT code can't add it with our PAW files that hold 4f electrons in the core."], "caution": "The crystal's structure or ground state is in some doubt; see the notes after the results.", "values": {"mean_charges_e": {"Nd": 1.66, "Pt": -0.55}, "mean_basin_volumes_Å3": {"Nd": 15.3, "Pt": 19.2}}, "structure": {"cell": {"a": 4.175}, "sites": [["Nd", "1a", 0, 0, 0], ["Pt", "3c", 0, 0.5, 0.5]], "relaxed_in": "r²SCAN", "starting_structure": "a measured one from the Crystallography Open Database"}, "ground_state": {"method": "r²SCAN", "program": "our DFT code", "energy_above_hull_meV_per_atom": 77, "magnetic_order_without_4f_moments": "none"}, "notes_on_the_results": {"notes": ["The remaining notes are on the crystal's structure and ground state.", "Its volume ends 9% larger than in the measured structure from which it began, which is beyond the usual error.", "The crystal lies 77 meV per atom above another structure of this formula, one built by analogy with a form of NdNi₃, in space group R-3m."]}, "run_times": {"this_property": ["Our DFT code, r²SCAN single point with Bader charges (4 atoms, 2,916 k-points): 9 s on 4 vCPUs (AMD EPYC)."]}}